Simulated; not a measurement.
{"formula": "MoBe2", "space_group": "P6_3/mmc", "property": "surface energy and work function", "of": {"face": "(1 0 -1 0)", "termination": "half a plane of Be, with 2 Be at 0.65 Å and Mo2Be at 1.29 Å beneath it as cut"}, "method": {"name": "r²SCAN on a slab", "program": "dft", "known_error": "In our r²SCAN tests, work functions were 0.2 eV too low on average and up to 0.7 (37 faces of 16 crystals), and five elements' mean surface energies within 21% of measurement; compounds' are untested."}, "notes": ["The surface stress is rough: in our test on one face of a metal, it went from 0.8 to 1.9 N/m with the mesh and the thickness.", "The cut leaves half of one plane on each side, and a face that ends in a whole plane can have very different values.", "The cut breaks 43.3 Mo–Be (2.60 to 2.61 Å), 30.9 Be–Be (2.24 to 2.26 Å) and 6.2 Mo–Mo (2.72 Å) bonds per nm², for the two new faces together.", "The slab is bare and stoichiometric. A learned potential (PET-OMat) chose its cut and starting positions, from which r²SCAN relaxed it. A reconstruction may have been missed, and no other thickness was tried."], "structure": {"cell": {"a": 4.437, "c": 7.291}, "sites": [["Mo", "4f", "1/3", "2/3", 0.0623], ["Be", "2a", 0, 0, 0], ["Be", "6h", 0.8303, 0.6606, 0.25]], "relaxed_in": "r²SCAN", "starting_structure": "a calculated one from the Materials Project", "slab": {"atoms": 72, "thickness_A": 11.5, "surface_cell": {"a": 7.29, "b": 8.87, "gamma": 90.0}}}, "values": {"surface_energy_J_per_m2": 3.27, "work_function_eV": 4.71, "tensile_surface_stress_averaged_over_directions_N_per_m": 2.2, "outer_atoms_move_out_from_slab_middle_A": {"Be": -0.17}}, "ground_state": {"method": "r²SCAN", "program": "dft", "energy_above_hull_meV_per_atom": 0, "magnetic_order": "none"}, "notes_on_the_results": {"notes": ["Another cut of this face gives 3.25 J/m², as the mean of its two sides.", "Another cut of this face gives 3.29 J/m², as the mean of its two sides."]}, "run_times": {"this_property": ["The learned potential PET-OMat, first guess at the structure, which DFT may not use (12 atoms): 7 s on 4 vCPUs (Intel Xeon).", "The learned potential PET-OMat, screening and relaxations of candidate slabs, 3 runs (at most 112 atoms): from 53 s (1 face) to 2.7 min (12 faces) on 16 vCPUs, summing to 5.1 min.", "r²SCAN relaxation in a fixed cell, 6 runs (cell with vacuum): from 12 s (24 atoms, 81 k-points, 5 steps) to 1.7 min (72 atoms, 25 k-points, 5 steps) on 16 vCPUs (AMD EPYC), summing to 4.3 min.", "r²SCAN single point, 9 runs: from 12 s (24 atoms, 169 k-points, cell with vacuum) to 1.9 min (72 atoms, 49 k-points, cell with vacuum) on 16 vCPUs (AMD EPYC), summing to 6.8 min.", "r²SCAN single point, 2 runs (12 atoms): 12 s (1,521 k-points) and 46 s (1,768 k-points) on 4 vCPUs (AMD EPYC).", "Together these used 4.4 vCPU-hours.", "These runs were for 6 cuts of its faces together."]}}